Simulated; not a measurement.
{"formula": "BaPdO3", "space_group": "P6_3/mmc", "property": "lattice thermal conductivity", "of": {"temperature_K": 300}, "method": {"name": "harmonic phonons by finite displacements in r²SCAN", "program": "Our DFT code for the forces and phonopy 4.13 for the interpolation, with our own scripts for the force constants and sums", "known_error": "In our tests of r²SCAN, 11 of 136 crystals with a measured structure had an imaginary mode, and in 7 crystals whose lowest mode was at 20i to 73i cm⁻¹, VASP's lay within 9 cm⁻¹ of it."}, "notes": ["The remaining notes are on the crystal's structure and ground state.", "In our tests on compounds of Rh, Ir, Pd, Pt or Au with oxygen or a halogen, the gap in r²SCAN was typically 30 to 50% narrower than HSE06's, which may itself be too wide."], "caution": "The crystal's structure or ground state is in some doubt; see the notes after the results.", "structure": {"cell": {"a": 5.703, "c": 5.257}, "sites": [["Ba", "2c", "1/3", "2/3", 0.25], ["Pd", "2a", 0, 0, 0], ["O", "6h", 0.8455, 0.691, 0.25]], "relaxed_in": "r²SCAN", "starting_structure": "a calculated one from the Open Quantum Materials Database"}, "values": {"conductivity_W_per_m_K": null}, "ground_state": {"method": "r²SCAN", "program": "our DFT code", "energy_above_hull_meV_per_atom": 25, "magnetic_order": "none"}, "notes_on_the_results": {"notes": ["No conductivity was calculated, since the Boltzmann equation needs every phonon to be real.", "There are imaginary modes at 2 of the 4 wavevectors that were calculated. The lowest calculated mode is 55i cm⁻¹ at M. It has 64% of its kinetic energy on Pd and 34% on O, and moves the atoms mostly along c. So the crystal would distort at 0 K, unless zero-point motion prevents it. Heat can make such a structure stable, which harmonic phonons can't show.", "The remaining notes are on the crystal's structure and ground state.", "The crystal lies 25 meV per atom above another structure of this formula, one built by analogy with a form of BaMnO₃, in space group P6_3cm."]}, "run_times": {"this_property": ["Our DFT code, r²SCAN single point, 7 runs (10 atoms, 6×6×6 k-mesh): 32 to 56 s each on 4 vCPUs (Intel Xeon), summing to 6.0 min.", "Our DFT code, r²SCAN single point, 13 runs (20 atoms, 108 k-points): 22 to 50 s each on 16 vCPUs (Intel Xeon), summing to 6.7 min.", "Our DFT code, r²SCAN DFPT permittivity and Born charges with their ground state (10 atoms, 5×5×5 k-mesh, further k-points of its own for the field's response): 11 s on 16 vCPUs (Intel Xeon).", "phonopy, phonon spectrum and thermal properties from given force constants (10 atoms): 2 s on 4 vCPUs (AMD EPYC).", "phonopy, phonon density of states from given force constants (10 atoms): 2 s on 4 vCPUs (AMD EPYC).", "Together these used 2.2 vCPU-hours."]}}